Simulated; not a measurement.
{"formula": "SrCuScTe3", "space_group": "Cmcm", "property": "quasiparticle band gap", "method": {"name": "G₀W₀ from r²SCAN with the DFT code's correction for the incomplete basis, without phonons or spin–orbit coupling, but for the values that name the coupling", "program": "The DFT code, with the basis correction from", "known_error": "In our tests on 40 compounds of Cu, G₀W₀ from r²SCAN with the basis correction and the self-energy's diagonal alone missed 26 measured band gaps by 0.3 eV on average (by 14% in the median) and by 0.8 at worst, and was too wide in 6 and too narrow in 20. It lay from 0.19 eV below to 0.78 eV above the 14 measured optical gaps, which excitons can lower, and differed from them by 7% in the median. Spin–orbit coupling was included in those tests."}, "notes": ["For the gap with spin–orbit coupling, each band edge is moved as the coupling moves it in r²SCAN.", "Coordinates of k are in the reciprocal axes of the conventional cell."], "structure": {"cell": {"a": 4.238, "b": 14.263, "c": 10.916}, "sites": [["Sr", "4c", 0, 0.244, 0.25], ["Cu", "4c", 0, 0.5314, 0.25], ["Sc", "4a", 0, 0, 0], ["Te", "4c", 0, 0.924, 0.25], ["Te", "8f", 0, 0.363, 0.5559]], "relaxed_in": "r²SCAN+rVV10", "starting_structure": "a calculated one, made by putting other elements into a structure from the Materials Project or the Crystallography Open Database and relaxing it with the learned potential PET-OMat"}, "values": {"band_gap_eV": 1.24, "gap_type": "indirect", "valence_top_at": "Γ", "conduction_bottom_at": "zone-boundary point k = (0, 1, 0)", "least_direct_gap_eV": 1.51, "least_direct_gap_at": "zone-boundary point k = (0, 1, 0)", "numerical_error_eV": 0.25, "quasiparticle_weight_at_valence_top": 0.75, "quasiparticle_weight_at_conduction_bottom": 0.73, "gap_between_the_same_states_in_r²SCAN_eV": 0.48, "gap_between_the_same_states_with_bare_exchange_eV": 7.9, "band_gap_with_spin_orbit_eV": 1.04, "least_direct_gap_with_spin_orbit_eV": 1.31}, "ground_state": {"method": "r²SCAN+rVV10", "program": "dft", "energy_above_hull_meV_per_atom": 0, "band_gap_eV": 0.47, "band_gap_with_spin_orbit_eV": 0.27, "magnetic_order": "none"}, "notes_on_the_results": {"notes": ["G₀W₀ starts from r²SCAN without rVV10, whose gap on this structure is 0.48 eV.", "On 48 k-points, with the screening and the empty bands cut off at 100 eV, G₀W₀'s gap is an unconverged 1.08 eV between the final edge states. Extrapolating the mesh, from 24 and 48 points, changes that by +0.03 eV. The DFT code's own correction for the incomplete basis, taken from two further runs on that finer mesh, one without it and one with it and with the program's own choice of bands and screening cutoff, changes it by +0.14 eV. The numerical error is about ±0.25 eV, mostly from the basis. The basis's share of that error isn't measured for this crystal, but is taken as 40% of the correction, and at least 0.25 eV.", "The compact d levels of Cu converge very slowly with the basis in GW, so where they form a band edge, the gap rests on the DFT code's correction for that basis, and may be off by a few tenths of an eV.", "As is usual, this G₀W₀ takes only the self-energy's diagonal, and linearises the quasiparticle equation. The weights Z are from the runs without the basis correction.", "The DFT code gives the quasiparticle levels and their correction for the basis, and our own scripts extrapolate them in k-points and interpolate them onto a denser mesh of k-points."]}, "run_times": {"this_property": ["G₀W₀@r²SCAN quasiparticle energies with their ground state (12 atoms, 24 k-points, 837 bands, 100 eV screening cutoff): 76 s on 16 vCPUs (Intel Xeon).", "G₀W₀@r²SCAN quasiparticle energies with their ground state (12 atoms, 48 k-points, 837 bands, 100 eV screening cutoff): 44 s on 60 vCPUs (Intel Xeon).", "r²SCAN+rVV10 single point with band energies (12 atoms, 80 k-points, bands at 11 k-points): 21 s on 4 vCPUs (Intel Xeon).", "G₀W₀@r²SCAN quasiparticle energies without the basis correction, with their ground state (12 atoms, 48 k-points, 837 bands, 100 eV screening cutoff): 3.4 min on 4 vCPUs (Intel Xeon).", "G₀W₀@r²SCAN quasiparticle energies with the basis correction, with their ground state (12 atoms, 48 k-points, 516 bands, 100 eV screening cutoff): 3.3 min on 4 vCPUs (Intel Xeon).", "r²SCAN single point, 2 runs (12 atoms): 8 s (48 k-points) and 8 s (108 k-points) on 4 vCPUs.", "r²SCAN single point with band energies (12 atoms, 80 k-points, bands at 99 k-points): 62 s on 4 vCPUs (Intel Xeon Platinum 8259CL).", "r²SCAN single point with band energies (12 atoms, 80 k-points, bands at 8 k-points): 5 s on 16 vCPUs (AMD EPYC).", "r²SCAN+SOC single point with band energies (12 atoms, 81 k-points, with a search for the band edges over many further k-points): 23 s on 16 vCPUs (Intel Xeon).", "Together these used 1.8 vCPU-hours."]}}